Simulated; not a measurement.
{"formula": "Sc2O3", "space_group": "C2/m", "property": "point defect", "of": {"defect": "interstitial Li"}, "method": {"name": "r²SCAN supercell at one k-point, searched from several starting structures in PBEsol, corrected for its size, and set against HSE06's band edges", "program": "VASP 6.6.1, with our DFT code for the band edges and the permittivity, and pydefect 0.10.1 for the correction"}, "notes": ["Charges from +1 to −1 were calculated, in a supercell of 75 atoms whose images lie 9.5 Å apart. There, at one mean-value k-point, away from Γ, VASP relaxed eight defect structures with PBEsol, and then, with r²SCAN, the best at each charge that the defect held. A relaxation stops, often at its first step in the second functional, once it is predicted to gain under 4 meV more in the first or 8 meV in the second, and that gain is counted. One that runs out of steps may have up to 50 meV left. The size correction (after Kumagai and Oba) uses a static permittivity of 22 to 26 by axis.", "Only its likeliest places were calculated, so a lower one may have been missed. Only the nearest neighbours are listed, so longer bonds may be left out. HSE06 often makes so wide a gap too narrow, by a few tenths of an eV or, in the widest, by over 2 eV, so levels may lie further from one edge or both than is given, and one just inside the true gap may be missed. The edges' error also passes into the formation energies of charged states, and of those with a shallow or localised carrier.", "The remaining notes are on the crystal's structure and ground state.", "The gap in r²SCAN is typically 20 to 30% too narrow, by our tests."], "caution": "Some of these results are doubtful; see the notes after them.", "values": {"host_band_gap_eV": 5.23, "stable_charges": [1, 0], "further_charges_may_be_stable": true, "transition_levels": [{"charges": "+1/0", "above_valence_band_eV": null, "below_conduction_band_eV": null}], "formation_energy_with_fermi_level_at_valence_band_top_eV": {"+1": -3.04, "0": null}, "formation_energy_with_fermi_level_in_mid_gap_eV": -0.43, "growth_for_these_energies": {"favours_the_defect": "most", "chemical_potentials_from_elements_at_0_K_eV": {"Li": -0.39}, "in_equilibrium_with": ["solid LiSc₃O₄ from Alexandria", "solid LiScO₂ from the Materials Project"]}, "unpaired_electrons": {"+1": 0, "0": 1}}, "structure": {"cell": {"a": 13.244, "b": 3.192, "c": 7.995, "beta": 100.61}, "sites": [["Sc", "4i", 0.1358, 0, 0.4867], ["Sc", "4i", 0.1917, 0, 0.1365], ["Sc", "4i", 0.4689, 0, 0.184], ["O", "2a", 0, 0, 0], ["O", "4i", 0.033, 0, 0.6586], ["O", "4i", 0.2907, 0, 0.3785], ["O", "4i", 0.3263, 0, 0.0349], ["O", "4i", 0.3741, 0, 0.7206]], "relaxed_in": "r²SCAN", "starting_structure": "a calculated one from the Open Quantum Materials Database"}, "ground_state": {"method": "r²SCAN", "program": "our DFT code", "energy_above_hull_meV_per_atom": 66, "magnetic_order": "none"}, "notes_on_the_results": {"notes": ["Aligned by the mean electrostatic potential, HSE06's valence-band top lies 0.66 eV below r²SCAN's, and its conduction-band bottom 0.50 eV above r²SCAN's, whose gap is 4.06 eV with the supercell's settings. Unless it is said below, a deep level stays put while those edges move, so its depth changes by that edge's shift.", "It isn't known whether the defect can turn negative.", "At a charge of +1, it has 5 O at 1.86 to 2.09 Å. At a charge of 0 the defect has the localised electron. 35% of its orbital is on one Sc, with 26% in all on two more Sc nearby. The first Sc's 7 bonds to O, of 2.11 to 2.36 Å, change by between −0.07 and +0.06 Å.", "From its element at 0 K, whatever else that would form, it costs 0.39 eV less.", "The following capture's numbers are only for information, and aren't settled, since the energy of one of its two charges isn't. At a charge of 0 the defect can capture a hole from the valence-band top, which frees 4.73 eV. The atoms then move, by 1.0 amu^½ Å in mass-weighted distance, and give 0.56 eV to phonons, so the emission peaks at 4.17 eV. Of that relaxation, 0.32 eV is the correction for the cell's size, mostly for the ions' polarisation beyond it. The motion and its forces are only those within the cell. By the forces that set off that motion, the phonons' mean energy is 70 meV, and so the Huang–Rhys factor is 8.0. That makes the band 0.47 eV wide at half its height in the cold, and 0.50 eV at 300 K. The two states' parabolas cross 7.7 eV up, which is the classical barrier to capture without light. Any error in HSE06's gap passes into these energies.", "At a charge of 0 the electron is loosely trapped. In our tests such ones came out up to 1.1 eV deeper than in HSE06, so that charge's energy and levels aren't settled.", "These numbers aren't settled, and are only for information. With the Fermi level at the valence-band top, the formation energy came out at 1.69 eV at a charge of 0. A localised carrier's energy is from an orbital of the distorted cell without it, and moves with its band edge from r²SCAN to HSE06. Counted from the valence-band top, the runs put the level (+1/0) at 4.73 eV.", "O₂ is taken as no richer than at 1000 K and 1 bar, and all else is at 0 K. With the Fermi level less than 3.04 eV above the valence-band top its energy is below zero, so it would form until it had pushed the Fermi level back.", "The remaining notes are on the crystal's structure and ground state.", "The crystal lies 66 meV per atom above another structure of this formula, a measured one (COD 4501808) in space group Ia-3."], "on_the_method": {"known_error": "This sort of defect wasn't checked systematically, but donors' levels deeper than 0.1 eV were 0.4 eV from measured ones on average, and anion vacancies' 0.6 eV; formation energies were 0.5 eV off for Schottky and Frenkel pairs, nearly all in halides, and a like calculation of neutral oxygen vacancies was 0.8 eV off."}}, "run_times": {"this_property": ["Our DFT code, r²SCAN single point (15 atoms, 60 k-points): 5 s on 4 vCPUs (Intel Xeon 6975P-C).", "Our DFT code, HSE06 single point with band energies (15 atoms, 36 k-points, bands at 4 k-points): 59 s on 16 vCPUs (AMD EPYC).", "Our DFT code, r²SCAN single point with band energies (15 atoms, 144 k-points, bands at 4 k-points): 13 s on 4 vCPUs (Intel Xeon 6975P-C).", "Our DFT code, r²SCAN DFPT Γ-point phonons, permittivity and Born charges with their ground state (15 atoms, 60 k-points, further k-points of its own for the field's response): 23 s on 16 vCPUs (AMD EPYC).", "pydefect, finite-size charge corrections, 15 runs: 2 to 3 s each on 4 vCPUs (Intel Xeon), summing to 37 s.", "Its runs, timed or not, include those on the perfect crystal, and any on an element, but not those behind its hull of competing phases."]}}